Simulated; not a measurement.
{"formula": "Rb2NaPuO4", "space_group": "P2/m", "property": "refractive index and optical absorption", "method": {"name": "r²SCAN by independent particles, moved to HSE06's gap, without excitons, local fields, phonons or spin–orbit coupling", "program": "dft", "known_error": "We have no test on magnets, and in our tests on 54 other crystals with direct gaps over 1.2 eV, it missed the refractive index measured below the gap by 3% on average."}, "notes": ["Spin–orbit coupling, which is left out, splits a partly filled f shell, and may change the gap and this spectrum markedly.", "The onsets share the error of HSE06's gap. We have no test on such magnets, and in our tests on four magnetic dioxides of actinides HSE06 missed the measured gap by 0.3 eV on average.", "The remaining notes are on the crystal's structure and ground state.", "A partly filled 5f shell has several states in r²SCAN, and a calculation can end in one that is up to 0.1 eV per atom above the lowest, with another gap and another ranking of the magnetic orders.", "r²SCAN puts the filled 5f levels of plutonium too high and the empty ones too low, so the real gap may be much wider than r²SCAN's, as it was by 1.5 to 2 eV in our tests of three dioxides.", "r²SCAN can choose the wrong magnetic order, or give one to a crystal that really has none."], "caution": "Some of these results are doubtful; see the notes after them.", "structure": {"cell": {"a": 5.981, "b": 3.558, "c": 6.716, "beta": 107.49}, "sites": [["Rb", "1a", 0, 0, 0], ["Rb", "1e", 0.5, 0.5, 0], ["Na", "1f", 0, 0.5, 0.5], ["Pu", "1g", 0.5, 0, 0.5], ["O", "2m", 0.2867, 0, 0.6739], ["O", "2n", 0.2924, 0.5, 0.3165]], "relaxed_in": "r²SCAN", "starting_structure": "a calculated one from the Alexandria database"}, "values": {"refractive_index_at_long_wavelengths": 1.84, "electronic_permittivity": 3.39, "refractive_index_at_589_nm": 1.88, "refractive_index_at_589_nm_by_polarisation": {"at 51° from c": 1.76, "along b": 1.89, "at 34° from a": 1.97}, "birefringence_at_long_wavelengths": 0.197, "birefringence_at_589_nm": 0.213, "abbe_number": 30, "onset_of_direct_absorption_at_1_per_μm_eV": 3.44, "onset_above_band_gap_eV": 0.38, "onset_of_direct_absorption_at_10_per_μm_eV": 4.61, "direct_absorption_at_589_nm_per_μm": 0, "efficiency_of_an_ideal_solar_cell_0.5_μm_thick_by_direct_absorption_percent": 0.7}, "ground_state": {"method": "r²SCAN", "program": "dft", "energy_above_hull_meV_per_atom": 0, "magnetic_order": "antiferromagnetic"}, "notes_on_the_results": {"notes": ["Every transition is moved up by 1.78 eV, which makes the least direct gap 3.08 eV, as in HSE06. That is also its band gap, to within 0.02 eV.", "The transition across r²SCAN's least direct gap is forbidden or nearly so: its Kane energy 2|p|²/m is under 0.01 eV. No transition at that point up to 3.0 eV higher has a mean Kane energy of 1 eV.", "Direct absorption that is under 1 per μm, but can still matter in a thick piece, begins at the least direct gap of 3.08 eV.", "Some polarisation reaches 1 per μm at 3.42 eV, but from 3.63 to 4.03 eV none does, and only at 4.64 eV do they all. The first polarisation lies nearly perpendicular to the bc plane and the last at 35° from c, 63° apart. In between, the strongest absorption falls back to 0.20 per μm, at 3.66 eV.", "Up to 10 eV, the mean ε₂, smoothed by 0.1 eV, has 5 peaks, of which the lowest in energy and the most prominent are 1.1 at 4.7 eV, 1.8 at 5.4 eV, 4.4 at 8.2 eV and 3.4 at 9.5 eV.", "Sunlight (AM1.5G) offers 1.5 mA/cm² above the band gap of 3.06 eV, of which a film 500 nm thick on a mirror, with no reflection at its front, absorbs 0.3. With only the radiative loss of a perfect absorber with that gap, a film's efficiency would be 0.7%. That is as uncertain as the absorption near the edge.", "The shift exceeds the gap that it corrects, so the strength of the absorption near the edge is uncertain. Where that absorption is strong, the index is uncertain too, even at long wavelengths. In a magnet one shift for all transitions is crude, and those within an ion's own shell, which colour many such crystals, are missing. With Pu, spin–orbit coupling could lower the edge by anything from almost nothing to about 1.2 eV, and no value from this spectrum is corrected for that. If p, d or f levels of Pu form a band edge, spin–orbit coupling mixes them, which can brighten a weak or forbidden transition, though not one that parity forbids, and can shrink the spread between polarisations. r²SCAN misplaces the f levels of Pu, so the transitions from or to them are unreliable.", "A weaker band lies below the main absorption, and the onset at 1 per μm may be either's.", "The remaining notes are on the crystal's structure and ground state.", "The ground state's moments on plutonium are the spins alone, without the orbital moments that spin–orbit coupling brings. The real moments on plutonium, and their order, may be quite different, or they may vanish."]}, "run_times": {"this_property": ["HSE06 single point with band energies, 2 runs (16 atoms, 30 k-points, bands at 5 k-points, spin-polarised): 3.5 to 12 min each on 16 vCPUs.", "PBEsol+U single point, 2 runs (16 atoms, 12 k-points, spin-polarised): 17 to 18 s each on 4 vCPUs (Intel Xeon).", "PBEsol+U search for the lowest filling of the orbitals (16 atoms, 12 k-points, spin-polarised, light settings): 1.7 min on 4 vCPUs (Intel Xeon).", "r²SCAN single point with independent-particle optics, 2 runs (16 atoms, 147 k-points, spin-polarised): 23 s (1 k-point for the optics, 46 empty bands) and 15 min (80 empty bands, k·p interpolation between the k-points) on 16 vCPUs.", "Together these used 8.5 vCPU-hours."]}}